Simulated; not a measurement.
{"formula": "CoPd2Pt", "space_group": "P4mm", "property": "surface energy and work function", "of": {"face": "(1 0 1)", "terminations": ["Pd, with Co at 0.68 Å beneath it as cut", "Pd, with Pt at 0.59 Å beneath it as cut"]}, "method": {"name": "r²SCAN on a slab", "program": "dft", "known_error": "In our r²SCAN tests on four faces of Fe and Ni, work functions were 0.25 to 1.0 eV too low, and Fe's mean surface energy matched measurement; other magnets' are untested."}, "notes": ["The slab was started in the crystal's magnetic order, and no other was tried at the face.", "The surface stress is rough: in our test on one face of a metal, it went from 0.8 to 1.9 N/m with the mesh and the thickness.", "The moments are sizes, for each element's outermost atoms, however deep those lie. Each is within a sphere whose radius is about 0.4 of its atom's shortest bond, so a change in that bond at the face changes the value by that alone.", "The cut breaks 18.1 Pd–Pd (2.71 to 2.81 Å), 9.1 Co–Pd (2.62 Å), 9.1 Co–Pt (2.61 Å), 9.1 Pd–Pt (2.82 Å), 4.5 Co–Co (2.71 Å) and 4.5 Pt–Pt (2.71 Å) bonds per nm², for the two new faces together.", "The slab's two sides differ, so its energy and stress are their means, and any pair of numbers is in the order of the terminations.", "The slab is bare and stoichiometric. A learned potential (PET-OMat) chose its cut and starting positions, from which r²SCAN relaxed it, with its middle held. A reconstruction may have been missed, and no other thickness was tried.", "The values leave out spin–orbit coupling.", "The remaining notes are on the crystal's structure and ground state.", "r²SCAN puts the magnetic metals Cr, Fe and Co too low in energy beside many of their compounds, so one that has been made can seem unstable, most of all where that element is among its competing phases.", "r²SCAN can give a metal moments that are too large, or that the real one lacks, and can choose the wrong order."], "structure": {"cell": {"a": 2.713, "c": 7.678}, "sites": [["Co", "1a", 0, 0, 0], ["Pd", "1a", 0, 0, 0.4997], ["Pd", "1b", 0.5, 0.5, 0.2325], ["Pt", "1b", 0.5, 0.5, 0.7695]], "relaxed_in": "r²SCAN", "starting_structure": "a calculated one from the Alexandria database", "slab": {"atoms": 16, "thickness_A": 10.2, "surface_cell": {"a": 2.71, "b": 8.14, "gamma": 90.0}}}, "values": {"mean_surface_energy_J_per_m2": 1.83, "work_function_eV": [4.7, 4.91], "mean_tensile_surface_stress_averaged_over_directions_N_per_m": 1.5, "outer_atoms_move_out_from_slab_middle_A": [{"Pd": -0.08}, {"Pd": -0.05}], "moment_within_spheres_of_topmost_atoms_μB": [{"Pd": 0.34, "Co": 2.28, "Pt": 0.35}, {"Pd": 0.16, "Co": 2.3, "Pt": 0.29}], "their_moment_within_spheres_in_the_crystal_μB": [{"Pd": 0.37, "Co": 2.27, "Pt": 0.36}, {"Pd": 0.2, "Co": 2.27, "Pt": 0.36}]}, "ground_state": {"method": "r²SCAN", "program": "dft", "energy_above_hull_meV_per_atom": 5, "magnetic_order": "ferromagnetic"}, "notes_on_the_results": {"notes": ["Another cut of this face gives 1.82 J/m², as the mean of its two sides."]}, "run_times": {"this_property": ["The learned potential PET-OMat, first guess at the structure, which DFT may not use (4 atoms): 8 s on 4 vCPUs (Intel Xeon).", "The learned potential PET-OMat, screening and relaxations of candidate slabs, 3 runs (at most 96 atoms): from 26 s (1 face) to 2.1 min (14 faces) on 16 vCPUs (AMD EPYC), summing to 3.1 min.", "r²SCAN relaxation in a fixed cell, 6 runs (spin-polarised, cell with vacuum): from 26 s (8 atoms, 196 k-points, 4 steps) to 2.6 min (32 atoms, 42 k-points, 6 steps) on 16 vCPUs, summing to 9.8 min.", "r²SCAN single point, 4 runs (spin-polarised): from 79 s (4 atoms, 3,600 k-points) to 4.0 min (4 atoms, 3,640 k-points) on 4 vCPUs (Intel Xeon), summing to 12 min.", "r²SCAN single point, 6 runs (spin-polarised): from 54 s (16 atoms, 140 k-points, cell with vacuum) to 4.0 min (32 atoms, 80 k-points, cell with vacuum) on 16 vCPUs, summing to 12 min.", "Together these used 7.4 vCPU-hours.", "These runs were for 6 cuts of its faces together."]}}